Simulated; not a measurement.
{"step": "SiCl2I* → SiCl2* + I*", "face": "MnP-type RhSi(011)", "about": "Part of a network of reactions for the thermal atomic layer deposition of RhSi on itself. The slab was cut from the crystal at rev-vdW-DF2's lattice (a = 5.570, b = 3.107, c = 6.393 Å), and is 7.0 Å thick, with its lowest 50% of atoms held and Si outermost. In rev-vdW-DF2 it had the lowest surface energy of 38 endings of 9 low-index faces that aren't polar, each in its smallest cell, at chemical potentials midway between those of the film's equilibria with its two neighbouring solids. In rev-vdW-DF2's tests of this slab with Cl, CO and an adatom, a finer k-mesh than the energies' moved an energy of adsorption by up to 0.02 eV (1.2%), and more held layers by 0.05 eV (3.8%), where the percentages are of those energies' mean size. The film is taken to be this form of the crystal, though it may grow in another, or be amorphous.", "method": "Plane-wave PAW DFT in our DFT code. rev-vdW-DF2 made the structures and vibrations, from starts that learned potentials proposed, and r²SCAN+rVV10, optB88-vdW and RPBE are single points on those structures. optB88-vdW is close kin to rev-vdW-DF2, so their agreement shows little, and RPBE has no dispersion, so it binds large fragments too weakly. A star marks what is adsorbed. Each fragment is alone in its cell on a clean face, where a film that grows is crowded and rough. Energies are electronic, with no zero-point energy unless they say so. The slab is Rh48Si48, with its lowest 48 atoms held, in a cell of 1.58 nm² by 22.5 Å, with a dipole correction. Its k-mesh is 2×2 shifted for structures and 2×2 shifted for energies, which are extrapolated from a Gaussian smearing of 0.2 eV. Each energy had a search for lower electronic states. rev-vdW-DF2's also tested for a magnet, and the other methods have spin only where it found one. Wavenumbers are with the slab held still, so by the reduced mass the stretch of a bond to one of its atoms is too low, by up to about half where that atom is much the lighter. Reactants and products are each at their lowest found, and apart, from runs that aren't among those timed here. Atoms count as bonded within 1.22 times the sum of their covalent radii plus 0.1 Å, and hollows of different stacking aren't told apart.", "search": "The learned potential PET-MAD began 18 scans and 40 guesses with the bonds half made, and refined the lowest, which it also tried at 24 other places. Another learned potential climbed from 32 copies of the lowest tops. DFT tried 4 of the lowest paths, and a lower one may exist. Moves between sites and conformers are taken to be faster than the step. One calculator jumped between all these structures, which is the likely cause of any warning on its trajectory's energy.", "known_errors": ["Against 15 barriers of small molecules on Ru, Rh, Ir and NiAl, derived from measurements (three are those of functionals that match molecular beams, one of them RPBE), the mean absolute error was 0.41 eV (46% of the mean size) in rev-vdW-DF2, 0.50 (55%) in r²SCAN+rVV10, 0.35 (39%) in optB88-vdW and 0.16 (18%) in RPBE. On average rev-vdW-DF2 put the 7 from the gas 0.56 eV (77%) too low, the 5 splittings on the surface 0.29 eV (31%) too low and the 3 recombinations 0.28 eV (22%) too high. In rev-vdW-DF2, 29 differences between them of over 0.2 eV (0.87 on average) were 58% off, and 86% had the right sign. So rev-vdW-DF2 missed our pass mark (0.2 eV and 25%, with differences under 50% off and 85% right in sign). RPBE met it. Trends between faces are barely tested. No measured case had a halogen, a precursor or a large ligand, or was on Mo or a silicide.", "A random 162 steps were searched again on PET-MAD alone, about three times as hard and from another seed. In rev-vdW-DF2 its top was over 0.1 eV lower (about 14% of a typical barrier) in 24, and that much higher in 11. Only 10 of the lower ones were converged saddles that lead to the products, and those were at most 0.5 eV lower.", "As a test of the program alone, VASP made r²SCAN+rVV10 single points on the same structures for 1099 steps of smaller fragments without spin. Its barriers differed from our DFT code's by a mean 0.004 eV (0.6% of their mean size), and by at most 0.03."], "outcome": "The top is a saddle that was converged on DFT's forces, with a negative curvature along its mode. DFT relaxations from its two sides gave the structures before and after it. Those could stop at 0.05 eV/Å, so either may be a shelf and no true minimum.", "top_above_the_reactants_eV": {"rev-vdW-DF2": 0.01, "r²SCAN+rVV10": 0.03, "optB88-vdW": 0.02, "RPBE": 0.03, "range": "0.02 eV, of values near zero (0.02 eV without RPBE)"}, "reaction_energy_eV": {"rev-vdW-DF2": -0.56, "r²SCAN+rVV10": -0.57, "optB88-vdW": -0.51, "RPBE": -0.43, "range": "0.14 eV, 27% of their mean size (0.06 eV without RPBE)", "signs": "agree"}, "rates": {"about": "By transition-state theory, at kT/h over the highest in free energy of the top and the two sides, with no tunnelling, diffusion or count of equivalent paths. Where two fragments meet, a constant is per site, and is to be multiplied by both coverages. The adsorbate's atoms vibrate harmonically on a rigid slab, with imaginary modes and those under 50 cm⁻¹ raised to that, which understates the entropy of what is loosely bound.", "°C": [200, 300, 400], "forward": {"rev-vdW-DF2_zero_point_change_to_the_top_eV": -0.01, "rev-vdW-DF2_prefactor_over_the_top_at_300_°C_per_s": "1.8e+12", "log10_rate_constant_per_s": {"rev-vdW-DF2": [12.2, 12.3, 12.3], "r²SCAN+rVV10": [12.0, 12.1, 12.1], "optB88-vdW": [12.1, 12.1, 12.1], "RPBE": [12.0, 12.0, 12.1], "range": [0.2, 0.3, 0.2], "range_without_RPBE": [0.2, 0.2, 0.2]}}, "backward": {"rev-vdW-DF2_zero_point_change_to_the_top_eV": -0.01, "rev-vdW-DF2_prefactor_over_the_top_at_300_°C_per_s": "1.1e+12", "log10_rate_constant_per_s": {"rev-vdW-DF2": [6.1, 7.1, 7.9], "r²SCAN+rVV10": [5.7, 6.8, 7.6], "optB88-vdW": [6.4, 7.4, 8.1], "RPBE": [7.2, 8.0, 8.6], "range": [1.5, 1.2, 1.0], "range_without_RPBE": [0.7, 0.6, 0.5]}}}, "in_rev-vdW-DF2": {"apart": {"SiCl2I*": "Si to 2 Rh; I to 1 Si", "SiCl2*": "Si to 2 Rh", "I*": "I to 2 Rh and 1 Si"}, "along_the_path": {"before": {"eV_against_the_top_on_the_structures_mesh": -0.01, "parting_Si2–I4_Å": 2.7, "bonded": "Si to 2 Rh; I to 1 Si"}, "top": {"eV_against_the_top_on_the_structures_mesh": 0.0, "parting_Si2–I4_Å": 2.84, "bonded": "Si to 2 Rh; I to 1 Si"}, "after": {"eV_against_the_top_on_the_structures_mesh": -0.37, "parting_Si2–I4_Å": 4.31, "bonded": "Si to 2 Rh; I to 1 Si"}}, "at_the_top": {"bonds_to_the_slab_Å": {"Si2–Rh(s)": [2.34, 2.66], "I4–Si(s)": [2.64]}, "own_bonds_Å": {"Cl1–Si2": 2.1, "Si2–Cl3": 2.15, "Si2–I4": 2.84}, "bader_charge_e": -0.12, "bader_charges_e": {"Cl1": -0.72, "Si2": 1.65, "Cl3": -0.71, "I4": -0.33}, "work_function_eV": {"clean": 4.84, "with_it": 4.97}, "d_band_centre_of_the_bonded_atoms_when_clean_eV": -2.06, "largest_move_of_a_slab_atom_Å": 0.15, "wavenumbers_cm-1": "9i 32 37 87 102 110 112 131 196 259 405 476", "structure_Å": "Cl1 0.00 0.00 2.57; Si2 1.10 1.40 1.46; Cl3 2.82 1.59 2.74; I4 0.08 3.76 2.65; Rh(s) 1.96 0.94 -0.67; Rh(s) -0.62 1.94 -0.50; Si(s) -0.43 4.31 0.13"}}, "run_times": ["a search for a fragment's poses with the learned potential PET-MAD (100 atoms): 407 s on 16 vCPUs (AMD EPYC).", "a search for a step's saddles with the learned potential PET-MAD (100 atoms): 1,826 s on 16 vCPUs (Intel Xeon).", "rev-vdW-DF2 search for a saddle and its ends in our DFT code, with the learned potential PET-MAD choosing the steps, 2 runs (100 atoms): 324 to 1,837 s each on 16 vCPUs (AMD EPYC, Intel Xeon).", "rev-vdW-DF2 relaxation of a slab in our DFT code (96 atoms): 34 s on 16 vCPUs (AMD EPYC).", "rev-vdW-DF2 single point on a slab in our DFT code, with a search for lower electronic states, 3 runs (96 to 100 atoms): 20 to 824 s each on 16 vCPUs (AMD EPYC, Intel Xeon).", "r²SCAN+rVV10 single point on a slab in our DFT code, with a search for lower electronic states, 2 runs (96 to 100 atoms): 98 to 423 s each on 16 vCPUs (AMD EPYC, Intel Xeon).", "optB88-vdW single point on a slab in our DFT code, with a search for lower electronic states, 2 runs (96 to 100 atoms): 34 to 70 s each on 16 vCPUs (AMD EPYC).", "RPBE single point on a slab in our DFT code, with a search for lower electronic states, 2 runs (96 to 100 atoms): 19 to 27 s each on 16 vCPUs (AMD EPYC).", "searches for saddles and their ends with a learned potential, and not DFT (100 atoms): 5 s on one shared H100.", "rev-vdW-DF2 force constants of an adsorbate by finite differences in our DFT code (100 atoms): 433 s on 16 vCPUs (AMD EPYC)."]}